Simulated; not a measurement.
{"formula": "VIr", "space_group": "Cmmm", "property": "electric field gradients and quadrupole couplings", "method": {"name": "r²SCAN", "program": "dft", "known_error": "These runs use the DFT code's usual PAW data, as the ground state did."}, "notes": ["The gradients are for atoms at rest. Vzz is the tensor's principal value of largest size. A coupling is the size of eQVzz/h, for the isotope's tabulated quadrupole moment Q (Stone, IAEA, INDC(NDS)-0833, 2021).", "Spin–orbit coupling is left out, which can move the gradients at and beside Ir. In our tests it moved some heavy elements' by next to nothing, and Bi's in Bi₂Se₃ by over half.", "The gradients are those of the magnetic state, whose order, uneven filling of the orbitals or slight distortion can give a site a gradient or an asymmetry that the structure's symmetry forbids. Where it makes a site's atoms differ, the largest is given. An NQR line leaves out the hyperfine field of that order, which would split it."], "caution": "Some of these results are doubtful; see the notes after them.", "structure": {"cell": {"a": 5.745, "b": 6.731, "c": 2.811}, "sites": [["V", "4g", 0.2034, 0, 0], ["Ir", "4j", 0, 0.2832, 0.5]], "relaxed_in": "r²SCAN", "starting_structure": "a measured one from the Crystallography Open Database"}, "values": {"sites": {"V": {"Vzz_1e21_V_per_m2": -3.82, "asymmetry": 0.24, "isotope": "51V", "quadrupole_coupling_size_MHz": 4.81, "highest_NQR_line_MHz": 1.02}, "Ir": {"Vzz_1e21_V_per_m2": 5.61, "asymmetry": 0.62, "Vzz_axis": "along a (towards a neighbouring Ir)", "isotope": "191Ir", "quadrupole_coupling_size_MHz": 111, "highest_NQR_line_MHz": 58.8}}}, "ground_state": {"method": "r²SCAN", "program": "dft", "energy_above_hull_meV_per_atom": 0, "magnetic_order": "antiferromagnetic", "kind_of_order_is_decided_in_this_method": false}, "notes_on_the_results": {"notes": ["By Löwdin's projections in the DFT code, Ir's d orbitals hold 7.94 electrons, and dxy + dx²−y² − (dxz + dyz)/2 − dz² is −0.03, with z along the axis of Vzz. These counts move charge from anions to cations, so they compare only between sites with like neighbours, and to about 0.03 electron. A positive imbalance makes Vzz more positive, but uneven p orbitals, which aren't counted, often outweigh it.", "The gradient at Ir is less sure than the known error says.", "At V, a coarser mesh of k-points may change the gradient by up to a quarter, or by 0.04 × 10²¹ V/m² where it is small.", "The remaining notes are on the crystal's structure and ground state.", "The magnetic order is undecided, since the lowest states are too close to rank with confidence. DFT often gives a metal weak moments that the real one lacks, so this one's may not be real."]}, "run_times": {"this_property": ["r²SCAN single point with electric field gradients (4 atoms, 18,522 k-points, spin-polarised): 6.8 min on 16 vCPUs (Intel Xeon).", "r²SCAN single point with electric field gradients on a coarser k-mesh as a check (4 atoms, 7,200 k-points, spin-polarised): 1.7 min on 16 vCPUs (Intel Xeon).", "r²SCAN single point (4 atoms, 4,056 k-points, spin-polarised): 52 s on 16 vCPUs (AMD EPYC).", "Together these used 2.5 vCPU-hours."]}}